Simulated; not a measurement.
{"formula": "Ti3WN4", "space_group": "Pm-3m", "property": "vacancy", "of": {"defect": "Ti vacancy", "charge": 0}, "method": {"name": "r²SCAN supercell, relaxed in a fixed cell", "program": "dft", "known_error": "In 25 pure metals the vacancy's energy was 0.3 eV from the measured one on average and up to 1.1 eV off; no alloy or metallic compound was checked, and of magnetic compounds only two oxides, whose O vacancies were 0.3 and 0.9 eV too high."}, "notes": ["The values leave out spin–orbit coupling."], "values": {"formation_energy_with_its_atom_put_in_its_element_eV": null, "element_as": null, "change_of_net_moment_muB": null}, "structure": {"cell": {"a": 4.253}, "sites": [["Ti", "3c", 0, 0.5, 0.5], ["W", "1a", 0, 0, 0], ["N", "1b", 0.5, 0.5, 0.5], ["N", "3d", 0.5, 0, 0]], "relaxed_in": "r²SCAN", "starting_structure": "an ordered model of a disordered alloy, made by putting other elements into a structure from the Materials Project or the Crystallography Open Database and relaxing it with the learned potential PET-OMat"}, "ground_state": {"method": "r²SCAN", "program": "dft", "energy_above_hull_meV_per_atom": 138, "magnetic_order": "none"}, "notes_on_the_results": {"notes": ["Its energy isn't settled. The crystal itself has a lower form, into which the defect lets it relax. With the atom put back, the supercell of 72 atoms relaxes to 4 meV per atom under the crystal, or 0.29 eV in all. There W has moved furthest, by 0.17 Å, and to within 0.1 Å the space group is P-1. In a metal, so small a gain may come from the sampling of k-points. In a supercell of 72 atoms that repeats every 9.5 Å, the calculation gave 1.74 eV for the vacancy, against ω-Ti (space group P6/mmm, lower in r²SCAN than its usual form). The vacancy is set against the supercell relaxed without it, which lies 0.29 eV under the undistorted crystal. A lone vacancy's energy in this crystal may be very different, so nothing here counts as a value. A learned potential (PET-OMat) finds the crystal itself ready to distort, as DFT does, so DFT started from the undistorted crystal. Other minima weren't looked for, and one may be lower."]}, "run_times": {"this_property": ["The learned potential PET-OMat, relaxations of a supercell with a vacancy (71 atoms, 1 defect position): 29 s on 16 vCPUs (AMD EPYC).", "r²SCAN relaxation in a fixed cell, 2 runs (3×3×3 k-mesh, 11 steps): 87 s (71 atoms) and 95 s (72 atoms) on 16 vCPUs (AMD EPYC).", "r²SCAN single point, 5 runs: from 19 s (8 atoms, 1,944 k-points) to 2.8 min (72 atoms, 6×6×6 k-mesh) on 16 vCPUs, summing to 7.5 min.", "r²SCAN single point (8 atoms, 243 k-points): 16 s on 4 vCPUs (Intel Xeon Platinum 8488C).", "Together these used 2.9 vCPU-hours.", "Its runs, timed or not, include those on the perfect crystal, but not any shared ones behind its element's energy."]}}